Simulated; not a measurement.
{"formula": "MgTe", "space_group": "P6_3mc", "property": "surface energy and band edges", "of": {"face": "(1 1 -2 0)", "termination": "MgTe, with MgTe at 2.28 Å beneath it as cut"}, "method": {"name": "r²SCAN+rVV10 on a slab, with HSE06 for the band edges that are marked so", "program": "dft", "known_error": "In our tests on ten faces, ionisation energies were on average 0.4 eV off in HSE06 and 0.8 in r²SCAN, and up to 1.1 and 1.7 too low (MgO), and seven faces' affinities 0.3 and 0.4 eV off on average, and up to 0.9 and 1.2; the surface energy is untested."}, "notes": ["The cut breaks 6.8 Mg–Te (2.79 Å) bonds per nm², for the two new faces together.", "The slab is bare and stoichiometric. A learned potential (PET-OMat) chose its cut and starting positions, from which r²SCAN+rVV10 relaxed it, with its middle held. A reconstruction may have been missed.", "The remaining notes are on the crystal's structure and ground state.", "The gap in r²SCAN+rVV10 is typically 20 to 30% too narrow, by our tests.", "With spin–orbit coupling a gap in r²SCAN+rVV10 is usually too narrow, so it needn't be nearer the real one than the gap without."], "structure": {"cell": {"a": 4.559, "c": 7.426}, "sites": [["Mg", "2b", "1/3", "2/3", 0], ["Te", "2b", "1/3", "2/3", 0.3762]], "relaxed_in": "r²SCAN+rVV10", "starting_structure": "a measured one from the Crystallography Open Database", "slab": {"atoms": 40, "thickness_A": 22.8, "surface_cell": {"a": 7.43, "b": 7.9, "gamma": 90.0}}}, "values": {"surface_energy_J_per_m2": 0.44, "ionisation_energy_eV": 6.15, "electron_affinity_eV": 2.99, "ionisation_energy_hse06_eV": 6.38, "electron_affinity_hse06_eV": 3.0, "gap_at_face_eV": 3.16, "tensile_surface_stress_averaged_over_directions_N_per_m": 0.3, "outer_atoms_move_out_from_slab_middle_A": {"Mg": -0.54, "Te": 0.19}}, "ground_state": {"method": "r²SCAN+rVV10", "program": "dft", "energy_above_hull_meV_per_atom": 0, "magnetic_order": "none"}, "notes_on_the_results": {"notes": ["The values leave out spin–orbit coupling, which takes the crystal's gap from 3.16 to 2.90 eV, and can move both band edges."]}, "run_times": {"this_property": ["The learned potential PET-OMat, first guess at the structure, which DFT may not use (4 atoms): 8 s on 4 vCPUs (AMD EPYC).", "The learned potential PET-OMat, screening and relaxations of candidate slabs, 3 runs (at most 128 atoms): from 19 s (1 face) to 2.5 min (12 faces) on 16 vCPUs (AMD EPYC), summing to 3.5 min.", "r²SCAN+rVV10 relaxation in a fixed cell, 6 runs (cell with vacuum): from 44 s (16 atoms, 12 k-points, 4 steps) to 8.2 min (44 atoms, 6 k-points, 5 steps) on 16 vCPUs, summing to 20 min.", "r²SCAN+rVV10 single point, 9 runs: from 9 s (4 atoms, 99 k-points) to 2.0 min (28 atoms, 9 k-points, cell with vacuum) on 4 vCPUs (AMD EPYC), summing to 7.8 min.", "r²SCAN+rVV10 single point, 3 runs (cell with vacuum): from 28 s (28 atoms, 6 k-points) to 97 s (44 atoms, 6 k-points) on 16 vCPUs, summing to 3.2 min.", "r²SCAN+rVV10 single point with band energies, 3 runs (cell with vacuum): from 79 s (24 atoms, 15 k-points, bands at 22 k-points) to 5.4 min (44 atoms, 6 k-points, bands at 14 k-points) on 16 vCPUs, summing to 8.6 min.", "r²SCAN+rVV10 single point with band energies, 2 runs (4 atoms, bands at 1 k-point): 4 s (48 k-points) and 4 s (75 k-points) on 4 vCPUs (AMD EPYC).", "HSE06 single point with band energies (4 atoms, 48 k-points, bands at 3 k-points): 8 s on 16 vCPUs (AMD EPYC).", "HSE06 single point, 3 runs (cell with vacuum): from 98 s (28 atoms, 2 k-points) to 6.0 min (28 atoms, 4 k-points) on 16 vCPUs (AMD EPYC), summing to 10 min.", "Together these used 13 vCPU-hours.", "These runs were for 3 cuts of its faces together."]}}